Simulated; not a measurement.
{"formula": "Gd(NO3)(OH)2", "space_group": "P2_1", "property": "surface energy and band edges", "of": {"face": "(1 0 -1)", "termination": "2 O, with H at 0.13 Å beneath it as cut"}, "method": {"name": "r²SCAN+rVV10 on a slab, with HSE06 for the band edges that are marked so", "program": "dft", "known_error": "Magnets with a gap are untested, and on ten faces of other crystals ionisation energies were on average 0.8 eV too low in r²SCAN and 0.4 eV off in HSE06, and up to 1.7 and 1.1 too low."}, "notes": ["The slab was started in the crystal's magnetic order, and no other was tried at the face.", "The band edges are the crystal's own, and leave out the face's states in the gap.", "Layers, chains or molecules can stay where the learned potential left them, with forces under the limit, so the outer atoms' moves are unsure.", "The moments are sizes, for each element's outermost atoms, however deep those lie. Each is within a sphere whose radius is about 0.4 of its atom's shortest bond, so a change in that bond at the face changes the value by that alone.", "The slab's atoms weren't shaken in DFT, so any distortion that orders the orbitals at the face may have been missed. In our tests with a U on six faces whose ions have a choice of orbitals, shaking lowered two surface energies, by 12 and 23%.", "The slab is bare and stoichiometric. A learned potential (PET-OMat, with Tb for Gd) chose its cut and starting positions, from which r²SCAN+rVV10 relaxed it, with its middle held. A reconstruction may have been missed.", "The remaining notes are on the crystal's structure and ground state.", "The gap in r²SCAN+rVV10 is typically 20 to 30% too narrow, by our tests.", "r²SCAN+rVV10 can choose the wrong magnetic order, or give one to a crystal that really has none."], "structure": {"cell": {"a": 6.245, "b": 3.71, "c": 7.663, "beta": 97}, "sites": [["Gd", "2a", 0.2362, 0, 0.4059], ["N", "2a", 0.28, 0.3772, 0.0686], ["H", "2a", 0.0999, 0.9968, 0.7613], ["H", "2a", 0.3337, 0.4795, 0.6909], ["O", "2a", 0.0229, 0.0049, 0.6437], ["O", "2a", 0.1546, 0.115, 0.0773], ["O", "2a", 0.3138, 0.5116, 0.9296], ["O", "2a", 0.3742, 0.4974, 0.2146], ["O", "2a", 0.3766, 0.4942, 0.574]], "relaxed_in": "r²SCAN+rVV10", "starting_structure": "a measured one from the Crystallography Open Database", "slab": {"atoms": 144, "thickness_A": 20.5, "surface_cell": {"a": 7.42, "b": 9.28, "gamma": 90.0}}}, "values": {"surface_energy_J_per_m2": 0.57, "ionisation_energy_eV": 7.2, "electron_affinity_eV": 3.08, "ionisation_energy_hse06_eV": 8.1, "electron_affinity_hse06_eV": 2.53, "gap_at_face_eV": 4.0, "filled_surface_states_above_valence_top_eV": 0.12, "tensile_surface_stress_averaged_over_directions_N_per_m": 0.8, "outer_atoms_move_out_from_slab_middle_A": {"O": {"least": -0.12, "greatest": 0.01}}, "moment_within_spheres_of_topmost_atoms_μB": {"Gd": 6.88}, "their_moment_within_spheres_in_the_crystal_μB": {"Gd": 6.89}}, "ground_state": {"method": "r²SCAN+rVV10", "program": "dft", "energy_above_hull_meV_per_atom": 0, "magnetic_order": "antiferromagnetic"}, "notes_on_the_results": {"notes": ["The cut breaks 5.8 Gd–O (2.38 Å) bonds per nm², besides 5.8 H···O (1.85 Å) hydrogen bonds, for the two new faces together.", "Another cut of this face gives 0.68 J/m²."]}, "run_times": {"this_property": ["The learned potential PET-OMat, first guess at the structure, which DFT may not use (36 atoms): 14 s on 4 vCPUs (AMD EPYC).", "The learned potential PET-OMat, screening and relaxations of candidate slabs, 5 runs: from 11 s (at most 96 atoms) to 14 min (at most 200 atoms, 10 faces) on 16 vCPUs (AMD EPYC), summing to 28 min.", "r²SCAN+rVV10 relaxation in a fixed cell, 8 runs (spin-polarised, cell with vacuum): from 84 s (72 atoms, 9 k-points, 7 steps) to 10 min (108 atoms, 6 k-points, 20 steps) on 16 vCPUs, summing to 31 min.", "r²SCAN+rVV10 single point, 14 runs (spin-polarised): from 20 s (36 atoms, 45 k-points) to 3.0 min (144 atoms, 9 k-points, cell with vacuum) on 16 vCPUs (AMD EPYC), summing to 19 min.", "r²SCAN+rVV10 single point (36 atoms, 48 k-points, spin-polarised): 30 s on 16 vCPUs (AMD EPYC).", "r²SCAN+rVV10 single point with band energies, 6 runs (spin-polarised): from 13 s (36 atoms, 16 k-points, bands at 1 k-point) to 6.2 min (144 atoms, 9 k-points, bands at 17 k-points, cell with vacuum) on 16 vCPUs (AMD EPYC), summing to 18 min.", "HSE06 single point with band energies (36 atoms, 16 k-points, bands at 6 k-points, spin-polarised): 2.0 min on 16 vCPUs (AMD EPYC).", "HSE06 single point, 4 runs (4 k-points, spin-polarised, cell with vacuum): from 95 s (72 atoms) to 4.7 min (108 atoms) on 16 vCPUs (AMD EPYC), summing to 12 min.", "Together these used 30 vCPU-hours.", "These runs were for 4 cuts of its faces together."]}}